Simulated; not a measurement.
{"formula": "NbIr3In2", "space_group": "P4/mmm", "property": "Mössbauer parameters", "of": {"nucleus": "193Ir"}, "method": {"name": "r²SCAN", "program": "dft", "known_error": "These runs use's own PAW data, which differ from the ground state's."}, "notes": ["Spin–orbit coupling is left out, which can move the gradients at and beside Ir and In. In our tests it moved some heavy elements' by next to nothing, and Bi's in Bi₂Se₃ by over half."], "structure": {"cell": {"a": 2.986, "c": 11.094}, "sites": [["Nb", "1a", 0, 0, 0], ["Ir", "1d", 0.5, 0.5, 0.5], ["Ir", "2h", 0.5, 0.5, 0.1613], ["In", "2g", 0, 0, 0.3351]], "relaxed_in": "r²SCAN", "starting_structure": "a guess, made by putting other elements into a known structure and scaling its cell"}, "values": {"sites": {"Ir1": {"isomer_shift_mm_per_s": -1.36, "quadrupole_splitting_mm_per_s": 2.52, "Vzz_1e21_V_per_m2": 16.4, "asymmetry": 0, "Vzz_axis": "along c"}, "Ir2": {"isomer_shift_mm_per_s": 0.25, "quadrupole_splitting_mm_per_s": 1.58, "Vzz_1e21_V_per_m2": 10.3, "asymmetry": 0, "Vzz_axis": "along c"}}, "mean_isomer_shift_mm_per_s": -0.28}, "ground_state": {"method": "r²SCAN", "program": "dft", "energy_above_hull_meV_per_atom": 166, "magnetic_order": "none"}, "notes_on_the_results": {"notes": ["The parameters are for atoms at rest. Velocities are for the γ ray of 73 keV. The splitting has the sign of eQVzz, for the ground level's tabulated quadrupole moment Q of +751 mb (Stone, IAEA, INDC(NDS)-0833, 2021). A site's number counts its element's sites in the structure's order.", "By Löwdin's projections in the DFT code, Ir1's d orbitals hold 8.25 electrons, and dxy + dx²−y² − (dxz + dyz)/2 − dz² is −0.07, with z along the axis of Vzz; Ir2's d orbitals hold 8.05 electrons, and dxy + dx²−y² − (dxz + dyz)/2 − dz² is −0.11, with z along the axis of Vzz. These counts move charge from anions to cations, so they compare only between sites with like neighbours, and to about 0.03 electron. A positive imbalance makes Vzz more positive, but uneven p orbitals, which aren't counted, often outweigh it.", "The isomer shift is against Ir metal, from the density at the nucleus by a straight line that is fitted to the measured shifts of 7 sites. So few sites make the known error itself unsure, and five of them are complex ions, which we calculated in salts of our own choice."]}, "run_times": {"this_property": ["r²SCAN single point with electric field gradients (6 atoms, 3,920 k-points): 40 s on 4 vCPUs (Intel Xeon).", "r²SCAN single point with electric field gradients on a coarser k-mesh as a check (6 atoms, 1,800 k-points): 16 s on 4 vCPUs (Intel Xeon).", "r²SCAN single point (6 atoms, 864 k-points): 13 s on 4 vCPUs (AMD EPYC).", "Together these used 4.6 vCPU-minutes."]}}